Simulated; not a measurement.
{"formula": "La2IrPdAg", "space_group": "P4/nmm", "property": "relaxed structure and formation energy", "method": {"name": "r²SCAN", "program": "our DFT code", "known_error": "On alloys and other crystals with few anions or none in our tests, it missed measured formation enthalpies by 0.05 eV per atom and volumes by 1.5% on average. Its competing phases and elements may have used any of our builds. Put on one zero, their energies agreed within 0.13 meV per atom in nine of ten, but about one magnetic run in fifty ended in another state."}, "notes": ["A learned potential took the relaxation's first steps, and DFT finished it. No distortion of lower symmetry was looked for, except any that an order of spins or orbitals brings, so the crystal may be unstable against one.", "The values with spin–orbit coupling rest on a further run, with no atom moved. All the others leave it out. In our tests on six compounds, our DFT code and VASP differed by 0.01 eV per atom on average in the coupling's effect on the formation energy.", "The hull is built from a list of measured and predicted phases of these elements, in the same method. Most of those were relaxed by a learned potential and then loosely by DFT, which in a few left the potential's cell as it was.", "In our tests the cohesive energies of 22 transition metals missed by 0.4 eV per atom on average, and a compound carries its elements' errors in proportion.", "The states at the Fermi level are averaged over about 0.1 eV.", "A label such as La1 counts that element's sites, in the structure's order.", "Our list of phases has no other structure of this formula, so none was compared."], "values": {"formation_energy_eV_per_atom": -0.654, "energy_above_hull_meV_per_atom": 47, "cohesive_energy_eV_per_atom": 5.05, "band_gap_eV": 0.0, "states_at_fermi_level_per_eV_per_atom": 0.33, "unenhanced_sommerfeld_coefficient_mJ_per_K2_per_mol_of_atoms": 0.77, "density_g_per_cm3": 9.4, "volume_Å3_per_atom": 24.17, "magnetic_order": "none", "formation_energy_with_spin_orbit_eV_per_atom": -0.626, "band_gap_with_spin_orbit_eV": 0.0, "states_at_fermi_level_with_spin_orbit_per_eV_per_atom": 0.34, "dimensions_of_bonding": 3, "is_polar": false, "nearest_neighbours_Å": {"La–Ir": 2.73, "Pd–Ag": 2.89}, "neighbours": {"La1": "1 Ir at 2.73 Å, 4 Pd at 3.03 Å and 4 Ag at 3.41 Å", "La2": "5 Ir (4 at 2.95 and 1 at 3.03 Å) and 1 Pd at 3.47 Å", "Ir": "6 La (1 at 2.73, 4 at 2.95 and 1 at 3.03 Å) [octahedron, uneven bonds]", "Pd": "4 Ag at 2.89 Å and 5 La (4 at 3.03 and 1 at 3.47 Å)", "Ag": "4 Pd at 2.89 Å, 4 Ag at 2.95 Å and 4 La at 3.41 Å [cuboctahedron]"}, "lowest_mixture_of_other_formulas": [{"formula": "LaPdAg", "space_group": "Pnma", "share_of_atoms": 0.6, "formation_energy_eV_per_atom": -0.636, "structure_is_by_analogy": true}, {"formula": "LaIr", "space_group": "P6_3/mmc", "share_of_atoms": 0.4, "formation_energy_eV_per_atom": -0.8, "structure_is_from": "Alexandria"}], "energy_above_that_mixture_meV_per_atom": 47}, "structure": {"origin_choice": 2, "cell": {"a": 4.166, "c": 13.931}, "sites": [["La", "2c", 0.25, 0.25, 0.1934], ["La", "2c", 0.25, 0.25, 0.6071], ["Ir", "2c", 0.25, 0.25, 0.3895], ["Pd", "2c", 0.25, 0.25, 0.8564], ["Ag", "2a", 0.75, 0.25, 0]], "relaxed_in": "r²SCAN", "before_relaxation": {"source": "a calculated one from the Alexandria database", "space_group": "P4/nmm", "origin_choice": 2, "cell": {"a": 4.192, "c": 13.935}, "sites": [["La", "2c", 0.25, 0.25, 0.1929], ["La", "2c", 0.25, 0.25, 0.607], ["Ir", "2c", 0.25, 0.25, 0.3902], ["Pd", "2c", 0.25, 0.25, 0.8539], ["Ag", "2a", 0.75, 0.25, 0]]}}, "notes_on_the_results": {"notes": ["The formation energy is relative to double hcp La, fcc Ir, fcc Pd (ferromagnetic in r²SCAN, unlike the real metal; the moments lower that metal by about 10 meV per Pd atom) and fcc Ag.", "No lower state came from starting with parallel spins."]}, "run_times": {"relaxation_and_ground_state": ["The learned potential PET-MAD, first guess at the structure, which DFT may not use (10 atoms): 10 s on 4 vCPUs (AMD EPYC).", "Our DFT code, r²SCAN single point, 5 runs (10 atoms): from 10 s (144 k-points, light settings) to 24 s (392 k-points) on 4 vCPUs (AMD EPYC), summing to 88 s.", "Our DFT code, r²SCAN relaxation (10 atoms, 243 k-points, 5 steps): 11 s on 16 vCPUs (AMD EPYC).", "Our DFT code, r²SCAN single point with band energies (10 atoms, 196 k-points, bands at 111 k-points): 14 s on 16 vCPUs (AMD EPYC).", "Our DFT code, r²SCAN single point with density of states (10 atoms, 147 k-points, 1,176-point k-mesh for the density of states): 12 s on 16 vCPUs (AMD EPYC).", "Our DFT code, r²SCAN+SOC single point with density of states (10 atoms, 147 k-points, 1,176-point k-mesh for the density of states): 45 s on 16 vCPUs (AMD EPYC).", "Together these used 28 vCPU-minutes."]}}